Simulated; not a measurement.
{"formula": "Rb2MgSe2", "space_group": "Ibam", "property": "relaxed structure and formation energy", "method": {"name": "r²SCAN+rVV10", "program": "dft"}, "notes": ["A learned potential took the relaxation's first steps, and DFT finished it. No distortion of lower symmetry was looked for, except any that an order of spins or orbitals brings, so the crystal may be unstable against one.", "The hull is built from a list of measured and predicted phases of these elements, in the same method. Most of those were relaxed by a learned potential and then loosely by DFT, which in a few left the potential's cell as it was.", "The formation energy is relative to bcc Rb, hcp Mg and trigonal Se.", "Our list of phases has no other structure of this formula, so none was compared.", "The gap in r²SCAN+rVV10 is typically 20 to 30% too narrow, by our tests."], "structure": {"cell": {"a": 7.317, "b": 13.668, "c": 6.628}, "sites": [["Rb", "8j", 0.1586, 0.3523, 0], ["Mg", "4a", 0, 0, 0.25], ["Se", "8j", 0.1913, 0.1027, 0]], "relaxed_in": "r²SCAN+rVV10", "before_relaxation": {"source": "a calculated one, made by putting other elements into a structure from the Materials Project or the Crystallography Open Database and relaxing it with the learned potential PET-OMat", "space_group": "Ibam", "cell": {"a": 7.437, "b": 14.025, "c": 6.731}, "sites": [["Rb", "8j", 0.1628, 0.3525, 0], ["Mg", "4a", 0, 0, 0.25], ["Se", "8j", 0.1905, 0.1014, 0]]}}, "values": {"formation_energy_eV_per_atom": -1.463, "energy_above_hull_meV_per_atom": 0, "cohesive_energy_eV_per_atom": 3.24, "band_gap_eV": 2.8, "gap_is_direct": false, "least_direct_gap_eV": 3.06, "density_g_per_cm3": 3.54, "volume_Å3_per_atom": 33.14, "magnetic_order": "none", "dimensions_of_bonding": 3, "is_polar": false, "nearest_neighbours_Å": {"Mg–Se": 2.58, "Rb–Se": 3.42}, "neighbours": {"Rb": "6 Se at 3.42 to 3.95 Å and 2 Mg at 3.61 Å [RbSe₆ octahedron, uneven bonds, angles 63 to 106°]", "Mg": "4 Se at 2.58 Å [MgSe₄ tetrahedron, angles 100 to 114°]", "Se": "2 Mg at 2.58 Å (80° apart) and 6 Rb at 3.42 to 3.95 Å"}, "shortest_distances_of_other_pairs_Å": {"Mg–Mg": 3.31}, "lowest_mixture_of_other_formulas": [{"formula": "Rb6MgSe4", "space_group": "P6_3mc", "share_of_atoms": 0.55, "formation_energy_eV_per_atom": -1.377, "structure_is_from": "Alexandria"}, {"formula": "Rb2Mg3Se4", "space_group": "Ibam", "share_of_atoms": 0.45, "formation_energy_eV_per_atom": -1.493, "structure_is_by_analogy": true}], "energy_above_that_mixture_meV_per_atom": -34}, "notes_on_the_results": {"notes": ["Through its 4 Se, Mg shares edges with 2 Mg. That count leaves out Rb.", "The relaxed crystal is itself among the listed phases, one from Alexandria.", "No moments survive from a start with parallel spins.", "The band gap is indirect, from the zone-boundary point k = (0, 1, 0) to Γ. The least direct gap lies at Γ. Here k is in the reciprocal axes of the conventional cell."], "on_the_method": {"known_error": "On compounds with a large volume per atom in our tests, it missed measured formation enthalpies by 0.06 eV per atom and volumes by 1.7% on average. Its competing phases and elements may have used any of our builds. Put on one zero, their energies agreed within 0.13 meV per atom in nine of ten, but about one magnetic run in fifty ended in another state."}}, "run_times": {"relaxation_and_ground_state": ["r²SCAN+rVV10 single point, 2 runs (10 atoms): 16 s (32 k-points, spin-polarised) and 18 s (135 k-points) on 4 vCPUs (Intel Xeon).", "r²SCAN+rVV10 relaxation (10 atoms, 32 k-points, 5 steps): 19 s on 4 vCPUs (Intel Xeon).", "r²SCAN+rVV10 single point with band energies (10 atoms, 32 k-points, bands at 61 k-points): 11 s on 16 vCPUs (Intel Xeon).", "r²SCAN+rVV10 single point with band energies, 2 runs (10 atoms, 32 k-points): 10 s (bands at 11 k-points) and 13 s (bands at 16 k-points) on 4 vCPUs (Intel Xeon).", "Together these used 8.0 vCPU-minutes."]}}